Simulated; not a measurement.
{"formula": "Sr2RhCu3Ga4", "space_group": "P-4m2", "property": "relaxed structure and formation energy", "method": {"name": "r²SCAN", "program": "dft", "known_error": "On alloys and other crystals with few anions or none in our tests, it missed measured formation enthalpies by 0.05 eV per atom and volumes by 1.5% on average. Its competing phases and elements may have used any of our builds. Put on one zero, their energies agreed within 0.13 meV per atom in nine of ten, but about one magnetic run in fifty ended in another state."}, "notes": ["A learned potential took the relaxation's first steps, and DFT finished it. No distortion of lower symmetry was looked for, except any that an order of spins or orbitals brings, so the crystal may be unstable against one.", "The hull is built from a list of measured and predicted phases of these elements, in the same method. Most of those were relaxed by a learned potential and then loosely by DFT, which in a few left the potential's cell as it was.", "In our tests the cohesive energies of 22 transition metals missed by 0.4 eV per atom on average, and a compound carries its elements' errors in proportion.", "The states at the Fermi level are averaged over about 0.1 eV.", "A label such as Cu1 counts that element's sites, in the structure's order.", "The formation energy is relative to fcc Sr (ferromagnetic in r²SCAN, unlike the real metal; the moments lower that metal by about 8 meV per Sr atom), fcc Rh, fcc Cu and α-Ga.", "Our list of phases has no other structure of this formula, so none was compared."], "values": {"formation_energy_eV_per_atom": -0.406, "energy_above_hull_meV_per_atom": 57, "cohesive_energy_eV_per_atom": 3.61, "band_gap_eV": 0.0, "states_at_fermi_level_per_eV_per_atom": 0.47, "unenhanced_sommerfeld_coefficient_mJ_per_K2_per_mol_of_atoms": 1.11, "density_g_per_cm3": 6.62, "volume_Å3_per_atom": 18.76, "magnetic_order": "none", "dimensions_of_bonding": 3, "is_polar": false, "nearest_neighbours_Å": {"Cu–Ga": 2.47, "Rh–Ga": 2.47, "Sr–Cu": 3.24}, "neighbours": {"Sr": "6 Cu (4 at 3.24 and 2 at 3.37 Å), 8 Ga (4 at 3.27 and 4 at 3.37 Å) and 2 Rh at 3.37 Å", "Rh": "4 Ga at 2.47 Å, 4 Cu at 2.98 Å and 4 Sr at 3.37 Å [distorted cuboctahedron]", "Cu1": "4 Ga at 2.47 Å, 4 Rh at 2.98 Å and 4 Sr at 3.37 Å [distorted cuboctahedron]", "Cu2": "5 Ga (4 at 2.52 and 1 at 2.60 Å) and 4 Sr at 3.24 Å", "Ga1 and Ga2": "4 Cu at 2.52 Å, 4 Ga at 2.98 Å and 4 Sr at 3.37 Å [distorted cuboctahedron]", "Ga3": "2 Rh at 2.47 Å, 3 Cu (2 at 2.47 and 1 at 2.60 Å) and 4 Sr at 3.27 Å"}, "lowest_mixture_of_other_formulas": [{"formula": "SrGa2", "space_group": "P6/mmm", "share_of_atoms": 0.45, "formation_energy_eV_per_atom": -0.602, "structure_is_from": "the Materials Project"}, {"formula": "Cu", "share_of_atoms": 0.3}, {"formula": "SrRh2Ga2", "space_group": "Fddd", "share_of_atoms": 0.25, "formation_energy_eV_per_atom": -0.768, "structure_is_from": "the Materials Project"}], "energy_above_that_mixture_meV_per_atom": 57}, "structure": {"cell": {"a": 4.221, "c": 10.528}, "sites": [["Sr", "2g", 0, 0.5, 0.25], ["Rh", "1a", 0, 0, 0], ["Cu", "1b", 0.5, 0.5, 0], ["Cu", "2g", 0, 0.5, 0.6303], ["Ga", "1c", 0.5, 0.5, 0.5], ["Ga", "1d", 0, 0, 0.5], ["Ga", "2g", 0, 0.5, 0.8773]], "relaxed_in": "r²SCAN", "before_relaxation": {"source": "a calculated one from the Alexandria database", "space_group": "P-4m2", "cell": {"a": 4.261, "c": 10.666}, "sites": [["Sr", "2g", 0, 0.5, 0.2505], ["Rh", "1a", 0, 0, 0], ["Cu", "1b", 0.5, 0.5, 0], ["Cu", "2g", 0, 0.5, 0.6315], ["Ga", "1c", 0.5, 0.5, 0.5], ["Ga", "1d", 0, 0, 0.5], ["Ga", "2g", 0, 0.5, 0.8751]]}}, "notes_on_the_results": {"notes": ["No lower state came from starting with parallel or opposed spins."]}, "run_times": {"relaxation_and_ground_state": ["The learned potential PET-MAD, first guess at the structure, which DFT may not use (10 atoms): 13 s on 4 vCPUs (AMD EPYC).", "r²SCAN single point, 8 runs (10 atoms): from 7 s (196 k-points, light settings) to 29 s (486 k-points) on 4 vCPUs (AMD EPYC), summing to 2.5 min.", "r²SCAN single point, 3 runs (20 atoms, spin-polarised, light settings): from 18 s (100 k-points) to 26 s (128 k-points) on 16 vCPUs (AMD EPYC), summing to 66 s.", "r²SCAN relaxation (10 atoms, 196 k-points, 5 steps): 34 s on 4 vCPUs (AMD EPYC).", "r²SCAN relaxation (10 atoms, 486 k-points, 5 steps): 15 s on 16 vCPUs (AMD EPYC).", "r²SCAN single point with band energies (10 atoms, 256 k-points, bands at 126 k-points): 14 s on 16 vCPUs (AMD EPYC).", "Together these used 38 vCPU-minutes."]}}